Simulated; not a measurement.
{"step": "H2* + Cl* → HCl* + H*", "face": "NiSi(010)", "about": "Part of a network of reactions for the thermal atomic layer deposition of NiSi on itself. The slab was cut from the crystal at rev-vdW-DF2's lattice (a = 5.156, b = 3.364, c = 5.600 Å), and is 6.7 Å thick, with its lowest 40% of atoms held and Ni and Si outermost. In rev-vdW-DF2 its surface energy is 16% above that of the lowest face that was tried, (111), at chemical potentials midway between those of the film's equilibria with its two neighbouring solids. In rev-vdW-DF2's tests of this slab with Cl, CO and an adatom, a finer k-mesh than the energies' moved an energy of adsorption by up to 0.01 eV (0.9%), a wider cell (where the site was the same) by 0.05 eV (3.9%), and more held layers by 0.03 eV (2.3%), where the percentages are of those energies' mean size. Large adsorbates in the wide cell also shift the top atoms sideways, by up to 0.5 Å, which those tests don't cover. ", "method": "Plane-wave PAW DFT in our DFT code. rev-vdW-DF2 made the structures and vibrations, from starts that learned potentials proposed, and r²SCAN+rVV10, optB88-vdW and RPBE are single points on those structures. optB88-vdW is close kin to rev-vdW-DF2, so their agreement shows little, and RPBE has no dispersion, so it binds large fragments too weakly. A star marks what is adsorbed. Each fragment is alone in its cell on a clean face, where a film that grows is crowded and rough. Energies are electronic, with no zero-point energy unless they say so. The slab is Ni40Si40, with its lowest 32 atoms held, in a cell of 1.16 nm² by 22.5 Å, with a dipole correction. Its k-mesh is 2×2 shifted for structures and 3×3 shifted for energies, which are extrapolated from a Gaussian smearing of 0.2 eV. Each energy had a search for lower electronic states. rev-vdW-DF2's also tested for a magnet, and the other methods have spin only where it found one. Wavenumbers are with the slab held still, so by the reduced mass the stretch of a bond to one of its atoms is too low, by up to about half where that atom is much the lighter. Reactants and products are each at their lowest found, and apart, from runs that aren't among those timed here. For a metal complex that any cycle doses, a whole silane, H2, O2, O3 and N2O, that is only among the forms in which it lands from the gas. Atoms count as bonded within 1.22 times the sum of their covalent radii plus 0.1 Å, and hollows of different stacking aren't told apart.", "search": "The learned potential PET-MAD began 18 scans and 40 guesses with the bonds half made, and refined the lowest, which it also tried at 24 other places. Another learned potential climbed from 32 copies of the lowest tops. DFT tried 4 of the lowest paths, and a lower one may exist. Moves between sites and conformers are taken to be faster than the step. One calculator jumped between all these structures, which is the likely cause of any warning on its trajectory's energy.", "known_errors": ["Against 15 barriers of small molecules on Ru, Rh, Ir and NiAl, derived from measurements (three are those of functionals that match molecular beams, one of them RPBE), the mean absolute error was 0.41 eV (46% of the mean size) in rev-vdW-DF2, 0.50 (55%) in r²SCAN+rVV10, 0.35 (39%) in optB88-vdW and 0.16 (18%) in RPBE. On average rev-vdW-DF2 put the 7 from the gas 0.56 eV (77%) too low, the 5 splittings on the surface 0.29 eV (31%) too low and the 3 recombinations 0.28 eV (22%) too high. In rev-vdW-DF2, 29 differences between them of over 0.2 eV (0.87 on average) were 58% off, and 86% had the right sign. So rev-vdW-DF2 missed our pass mark (0.2 eV and 25%, with differences under 50% off and 85% right in sign). RPBE met it. Trends between faces are barely tested. No measured case had a halogen, a precursor or a large ligand, or was on Mo or a silicide.", "A random 162 steps were searched again on PET-MAD alone, about three times as hard and from another seed. In rev-vdW-DF2 its top was over 0.1 eV lower (about 14% of a typical barrier) in 24, and that much higher in 11. Only 10 of the lower ones were converged saddles that lead to the products, and those were at most 0.5 eV lower.", "As a test of the program alone, VASP made r²SCAN+rVV10 single points on the same structures for 1099 steps of smaller fragments without spin. Its barriers differed from our DFT code's by a mean 0.004 eV (0.6% of their mean size), and by at most 0.03."], "outcome": "The top is a saddle that was converged on DFT's forces, with a negative curvature along its mode. DFT relaxations from its two sides gave the structures before and after it. Those could stop at 0.05 eV/Å, so either may be a shelf and no true minimum.", "top_above_the_reactants_eV": {"rev-vdW-DF2": 0.85, "r²SCAN+rVV10": 0.89, "optB88-vdW": 0.87, "RPBE": 0.83, "range": "0.06 eV, 7% of their mean size (0.04 eV without RPBE)"}, "reaction_energy_eV": {"rev-vdW-DF2": 0.75, "r²SCAN+rVV10": 0.81, "optB88-vdW": 0.73, "RPBE": 0.67, "range": "0.14 eV, 19% of their mean size (0.08 eV without RPBE)", "signs": "agree"}, "rates": {"about": "By transition-state theory, at kT/h over the highest in free energy of the top and the two sides, with no tunnelling, diffusion or count of equivalent paths. Where two fragments meet, a constant is per site, and is to be multiplied by both coverages. The adsorbate's atoms vibrate harmonically on a rigid slab, with imaginary modes and those under 50 cm⁻¹ raised to that, which understates the entropy of what is loosely bound.", "°C": [200, 300, 400], "forward": {"rev-vdW-DF2_zero_point_change_to_the_top_eV": -0.05, "rev-vdW-DF2_prefactor_over_the_top_at_300_°C_per_s": "1.5e+12", "log10_rate_constant_per_s": {"rev-vdW-DF2": [3.7, 5.2, 6.2], "r²SCAN+rVV10": [3.3, 4.8, 5.9], "optB88-vdW": [3.5, 5.0, 6.0], "RPBE": [3.9, 5.3, 6.3], "range": [0.6, 0.5, 0.4], "range_without_RPBE": [0.4, 0.4, 0.3]}}, "backward": {"rev-vdW-DF2_zero_point_change_to_the_top_eV": -0.02, "rev-vdW-DF2_prefactor_over_the_top_at_300_°C_per_s": "2.1e+11", "log10_rate_constant_per_s": {"rev-vdW-DF2": [10.6, 10.6, 10.7], "r²SCAN+rVV10": [10.8, 10.8, 10.8], "optB88-vdW": [10.1, 10.3, 10.4], "RPBE": [9.9, 10.1, 10.2], "range": [0.9, 0.7, 0.6], "range_without_RPBE": [0.7, 0.5, 0.4]}}}, "in_rev-vdW-DF2": {"apart": {"H2*": "H to 1 Ni (×2)", "Cl*": "Cl to 1 Si", "HCl*": "no bond to the slab", "H*": "H to 1 Si"}, "along_the_path": {"before": {"eV_against_the_top_on_the_structures_mesh": -0.82, "parting_H1–H2_Å": 0.75, "forming_H2–Cl3_Å": 3.24, "bonded": "Cl to 1 Si"}, "top": {"eV_against_the_top_on_the_structures_mesh": 0.0, "parting_H1–H2_Å": 1.16, "forming_H2–Cl3_Å": 1.44, "bonded": "H to 1 Si; Cl to 1 Si"}, "after": {"eV_against_the_top_on_the_structures_mesh": -0.11, "parting_H1–H2_Å": 1.84, "forming_H2–Cl3_Å": 1.31, "bonded": "H to 1 Si"}}, "at_the_top": {"bonds_to_the_slab_Å": {"H1–Si(s)": [1.58], "Cl3–Si(s)": [2.5]}, "own_bonds_Å": {"H2–Cl3": 1.44}, "bader_charge_e": -0.66, "bader_charges_e": {"H1": -0.56, "H2": 0.32, "Cl3": -0.43}, "work_function_eV": {"clean": 5.01, "with_it": 4.86}, "largest_move_of_a_slab_atom_Å": 0.15, "wavenumbers_cm-1": "131i 64 116 475 671 705 893 1024 1811", "structure_Å": "H1 0.00 0.00 1.46; H2 -0.25 -1.04 1.90; Cl3 -0.68 -2.37 2.26; Si(s) 0.64 0.20 0.03; Si(s) -1.57 -2.42 -0.08"}}, "run_times": ["a search for a fragment's poses with the learned potential PET-MAD (82 atoms): 317 s on 16 vCPUs (Intel Xeon).", "a search for a step's saddles with the learned potential PET-MAD (83 atoms): 3,341 s on 16 vCPUs (Intel Xeon).", "rev-vdW-DF2 search for a saddle and its ends in our DFT code, with the learned potential PET-MAD choosing the steps, 2 runs (83 atoms): 840 to 853 s each on 16 vCPUs (AMD EPYC, Intel Xeon).", "rev-vdW-DF2 relaxation of a slab in our DFT code (80 atoms): 40 s on 16 vCPUs (Intel Xeon).", "rev-vdW-DF2 single point on a slab in our DFT code, with a search for lower electronic states, 3 runs (80 to 83 atoms): 25 to 288 s each on 16 vCPUs (AMD EPYC, Intel Xeon).", "r²SCAN+rVV10 single point on a slab in our DFT code, with a search for lower electronic states, 2 runs (80 to 83 atoms): 230 to 243 s each on 16 vCPUs (Intel Xeon).", "optB88-vdW single point on a slab in our DFT code, with a search for lower electronic states, 2 runs (80 to 83 atoms): 48 to 101 s each on 16 vCPUs (Intel Xeon).", "RPBE single point on a slab in our DFT code, with a search for lower electronic states, 2 runs (80 to 83 atoms): 28 to 79 s each on 16 vCPUs (AMD EPYC).", "searches for saddles and their ends with a learned potential, and not DFT (83 atoms): 33 s on one shared H100.", "rev-vdW-DF2 force constants of an adsorbate by finite differences in our DFT code (83 atoms): 462 s on 16 vCPUs (Intel Xeon)."]}